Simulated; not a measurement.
{"formula": "Cr2AlC", "space_group": "R3m", "property": "magnetic ordering temperature, exchange couplings and magnons", "method": {"name": "r²SCAN linear response, with a classical Monte Carlo", "program": "The DFT code and UppASD 6.0.2"}, "notes": ["The spins are turned slightly, with all the electrons free to relax, and the energy is mapped on E = −Σ J e·e over pairs of unit vectors, so a positive J favours parallel spins.", "The model leaves out anisotropy, which can hold a collinear order against a small gain.", "The Curie–Weiss temperature is much rougher than an ordering temperature, and can have the wrong sign where couplings compete.", "A coupling's neighbours are the number of such pairs that an atom of its first site has, on average.", "An element's sites are numbered as they come in the structure.", "The remaining notes are on the crystal's structure and ground state.", "r²SCAN puts the magnetic metals Cr, Fe and Co too low in energy beside many of their compounds, so one that has been made can seem unstable, most of all where that element is among its competing phases.", "r²SCAN can give a metal moments that are too large, or that the real one lacks, and can choose the wrong order."], "caution": "Some of these results are doubtful; see the notes after them.", "values": {"neel_temperature_K": null, "mean_field_temperature_K": null, "curie_weiss_temperature_K": -88, "model_keeps_the_order": false, "magnon_bandwidth_meV": null, "mean_spins_with_what_they_induce_μB": {"Cr1": 1.34, "Cr2": 1.38}, "chief_couplings": [{"pair": "Cr1–Cr2", "distance_Å": 2.74, "neighbours": 2, "spins": "opposed", "J_meV": 7.7}, {"pair": "Cr1–Cr2", "distance_Å": 2.74, "neighbours": 1, "spins": "parallel", "J_meV": -4.2}, {"pair": "Cr1–Cr2", "distance_Å": 3.95, "neighbours": 3, "spins": "parallel", "J_meV": 14.0}, {"pair": "Cr1–Cr2", "distance_Å": 4.22, "neighbours": 1, "spins": "parallel", "J_meV": 59.0}, {"pair": "Cr1–Cr2", "distance_Å": 5.09, "neighbours": 6, "spins": "67% opposed", "J_meV": {"from": -10.6, "to": -6.1}}, {"pair": "Cr1–Cr1", "distance_Å": 2.85, "neighbours": 2, "spins": "parallel", "J_meV": -20.2}, {"pair": "Cr1–Cr1", "distance_Å": 2.85, "neighbours": 4, "spins": "opposed", "J_meV": 0.2}, {"pair": "Cr2–Cr2", "distance_Å": 2.85, "neighbours": 2, "spins": "parallel", "J_meV": -23.2}, {"pair": "Cr2–Cr2", "distance_Å": 2.85, "neighbours": 4, "spins": "opposed", "J_meV": 0.9}, {"pair": "Cr2–Cr2", "distance_Å": 5.69, "neighbours": 2, "spins": "parallel", "J_meV": 10.1}, {"pair": "Cr2–Cr2", "distance_Å": 5.69, "neighbours": 4, "spins": "parallel", "J_meV": 1.3}]}, "structure": {"cell": {"a": 2.847, "c": 19.235}, "sites": [["Cr", "3a", 0, 0, 0], ["Cr", "3a", 0, 0, 0.2192], ["Al", "3a", 0, 0, 0.4424], ["C", "3a", 0, 0, 0.6099]], "relaxed_in": "r²SCAN", "starting_structure": "a calculated one from the Alexandria database"}, "ground_state": {"method": "r²SCAN", "program": "dft", "energy_above_hull_meV_per_atom": 18, "magnetic_order": "antiferromagnetic"}, "notes_on_the_results": {"notes": ["In this calculation it is a metal.", "All of one atom's couplings add up to: Cr1 +67.7, Cr2 +62.5 meV. In such a sum each counts as positive where it favours this order. The model fades them out between 12 and 24 Å, and each sum is of the faded ones, though the chief couplings are given whole. Pairs that the crystal's symmetry relates have different couplings in this order, which no Heisenberg model on a rigid lattice would give. One cause may be that the order strains the cell, so that the pairs' lengths differ from those listed by up to 0.07 Å. The couplings are therefore averaged, and then add up to: Cr1 +95.3, Cr2 +102 meV. In the model, parallel spins lie 60 meV per spin above this order, with the structure held.", "Cooled in UppASD, the model ends in a spiral or canted state, 16 meV per spin below this order. That gain is 24.3% of the cooled state's energy. In that state the Cr1–Cr2 pairs at 3.95 Å that are parallel in this order have a mean cosine of +0.23, and the Cr1–Cr2 pairs at 6.32 Å that are opposed in this order have a mean cosine of +0.01. That is for the averaged couplings. With those that were calculated, a small turn lowers this order's energy markedly, so a canted state or another order may lie lower.", "In a classical Monte Carlo (UppASD) the cooled state orders at 249 K, against 498 K in mean field. Since that state isn't the collinear order that was calculated, neither of its temperatures is given as a value. Couplings from small turns may not hold so far from the calculated order, so they suggest only that turning some spins would lower it.", "The response is on a k-mesh of 960 points, with a smearing of 0.1 eV.", "A metal's distant couplings converge slowly. In our test on 142 metals of up to 16 atoms, by the force theorem, a k-mesh 1.5 times as fine, with the couplings faded out by 36 Å, changed the mean-field temperature by a median 1%. It changed those stiffnesses and magnon speeds that we would give as values by a median 3%, and one in ten by over 14%, and it reversed the order's stability against small turns in 9 of the metals.", "The remaining notes are on the crystal's structure and ground state.", "The crystal lies 18 meV per atom above another structure of this formula, one from the Materials Project in space group P6_3/mmc.", "In its magnetic order, a distortion strains the crystal by up to 0.8% and shifts atoms by up to 0.03 Å, which is averaged out in the structure that is given."]}, "run_times": {"this_property": ["r²SCAN single point (8 atoms, 160 k-points, spin-polarised, light settings): 9 s on 4 vCPUs (AMD EPYC).", "r²SCAN single point with exchange couplings (8 atoms, 960 k-points, spin-polarised): 44 min on 16 vCPUs (Intel Xeon).", "UppASD, classical Heisenberg Monte Carlo temperature scan with the model's ground state (4 spins and 5,158 couplings per cell, supercells of some thousands of spins): 6.3 min on 4 vCPUs (AMD EPYC).", "Together these used 12 vCPU-hours."]}}